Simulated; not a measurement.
{"formula": "Ba3Pd7Ag2", "space_group": "R-3m", "property": "Bader charges", "method": {"name": "r²SCAN, with Bader's analysis of the density", "program": "our DFT code", "known_error": "In our tests on over 100 crystals, our DFT code's and VASP's mean charges of an element differed by 0.01 e in the median, and by about 0.3 e at most, in perchlorates, where our DFT code's match a calculation with all the electrons."}, "notes": ["Sites are numbered by element in the order of the structure's list, and are given only where an element's atoms differ by 0.05 e or more.", "A Bader charge is not an oxidation state: in a salt it's usually smaller, and in an alloy it also counts how the atoms share the space.", "Our own script averages the atoms' charges, and gives any maximum of the density on a bond between two like atoms of a non-metal or metalloid to those atoms.", "Electrons between the atoms, as in an electride, count as an atom's unless the density has a maximum there."], "values": {"mean_charges_e": {"Ba": 1.23, "Pd": -0.5, "Ag": -0.1}, "charges_of_unlike_sites_e": {"Ba1": 1.31, "Ba2": 1.19}, "mean_basin_volumes_Å3": {"Ba": 23.8, "Pd": 20.4, "Ag": 18.6}}, "structure": {"cell": {"a": 5.668, "c": 27.095}, "sites": [["Ba", "3a", 0, 0, 0], ["Ba", "6c", 0, 0, 0.1387], ["Pd", "3b", 0, 0, 0.5], ["Pd", "18h", 0.1667, 0.8333, 0.4162], ["Ag", "6c", 0, 0, 0.333]], "relaxed_in": "r²SCAN", "starting_structure": "a calculated one from the Alexandria database"}, "ground_state": {"method": "r²SCAN", "program": "our DFT code", "energy_above_hull_meV_per_atom": 0, "magnetic_order": "none"}, "run_times": {"this_property": ["Our DFT code, r²SCAN single point with Bader charges (12 atoms, 392 k-points): 37 s on 4 vCPUs (AMD EPYC)."]}}